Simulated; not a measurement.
{"formula": "Cs2GdYTe4", "space_group": "P-3m1", "property": "magnetic ordering temperature, exchange couplings and magnons", "method": {"name": "r²SCAN+rVV10 fit to collinear orders' energies, with a classical Monte Carlo", "program": "The DFT code and UppASD 6.0.2", "known_error": "Our tests had too few crystals with such spins to give its error."}, "notes": ["These values belong to the calculated collinear order, which may well not be the real one, and another order would have others.", "The couplings are from the energies of collinear orders, with the relaxed crystal held. 14 runs were made, in cells of up to 32 atoms. The k-meshes have 8 to 25 points.", "The model leaves out anisotropy, which can hold a collinear order against a small gain.", "The Curie–Weiss temperature is much rougher than an ordering temperature, and can have the wrong sign where couplings compete.", "A coupling's neighbours are the number of such pairs that an atom of its first site has, on average.", "With the same couplings, quantum spins S would have mean-field and Curie–Weiss temperatures (S + 1)/S times as large as these classical ones.", "The model leaves out the spins' dipolar energy, which matters where they order at a few kelvin.", "The values leave out spin–orbit coupling.", "The remaining notes are on the crystal's structure and ground state.", "The gap in r²SCAN+rVV10 is typically 20 to 30% too narrow, by our tests.", "With spin–orbit coupling a gap in r²SCAN+rVV10 is usually too narrow, so it needn't be nearer the real one than the gap without.", "r²SCAN+rVV10 can choose the wrong magnetic order, or give one to a crystal that really has none."], "caution": "Some of these results are doubtful; see the notes after them.", "structure": {"cell": {"a": 4.519, "c": 17.697}, "sites": [["Cs", "2d", "1/3", "2/3", 0.2508], ["Gd", "1a", 0, 0, 0], ["Y", "1b", 0, 0, 0.5], ["Te", "2d", "1/3", "2/3", 0.5956], ["Te", "2d", "1/3", "2/3", 0.9029]], "relaxed_in": "r²SCAN+rVV10", "starting_structure": "a calculated one from the Open Quantum Materials Database"}, "values": {"neel_temperature_K": null, "mean_field_temperature_K": null, "curie_weiss_temperature_K": -8.2, "model_keeps_the_order": false, "magnon_bandwidth_meV": null, "mean_spins_with_what_they_induce_μB": {"Gd": 7.0}, "chief_couplings": [{"pair": "Gd–Gd", "distance_Å": 4.52, "neighbours": 6, "spins": "67% opposed", "J_meV": -0.29}, {"pair": "Gd–Gd", "distance_Å": 9.04, "neighbours": 6, "spins": "parallel", "J_meV": -0.06}]}, "ground_state": {"method": "r²SCAN+rVV10", "program": "dft", "energy_above_hull_meV_per_atom": 0, "magnetic_order": "antiferromagnetic"}, "notes_on_the_results": {"notes": ["They are fitted to E = −Σ J e·e over pairs of unit vectors, so a positive J favours parallel spins. There are 4 couplings, out to 17.7 Å, which take in those of longer bonds. Of the couplings, 2 are too small to tell from none, and taken as none. The fit misses the energies by 0.03 meV per spin, where those energies span 1.4 meV per spin. So large a misfit could hide weak couplings that matter, so the results are rough. One of the orders lies 0.24 meV per spin below the calculated order.", "All of one atom's couplings add up to: Gd +0.21 meV. In such a sum each counts as positive where it favours this order. In the model, parallel spins lie 1.2 meV per spin above this order, with the structure held.", "Cooled in UppASD, the model ends in a spiral or canted state, 0.42 meV per spin below this order. That gain is 79.7% of the cooled state's energy. In that state the Gd–Gd pairs at 4.52 Å that are parallel in this order have a mean cosine of −0.50, and the Gd–Gd pairs at 4.52 Å that are opposed in this order have a mean cosine of −0.50.", "In a classical Monte Carlo (UppASD) the cooled state orders at 1.7 K, against 4.1 K in mean field. Since that state isn't the collinear order that was calculated, neither of its temperatures is given as a value. In one direction its order has next to no stiffness, since its layers or chains are hardly coupled or since couplings cancel, and a lone layer or chain of such spins never quite orders. So the Monte Carlo's figure is only an estimate: the temperature at which the order spreads across the finite sample that was simulated, or across one of its layers. Whether and where the real crystal orders would depend on its anisotropy and on quantum fluctuations, which are left out."]}, "run_times": {"this_property": ["r²SCAN+rVV10 single point, 10 runs (spin-polarised): from 7 s (16 atoms, 18 k-points) to 30 s (32 atoms, 8 k-points) on 16 vCPUs, summing to 3.2 min.", "r²SCAN+rVV10 single point, 4 runs (16 atoms, spin-polarised): from 24 s (25 k-points) to 43 s (15 k-points) on 4 vCPUs (Intel Xeon), summing to 2.3 min.", "UppASD, classical Heisenberg Monte Carlo temperature scan with the model's ground state (2 spins and 12 couplings per cell, supercells of some thousands of spins): 43 s on 16 vCPUs (AMD EPYC).", "Together these used 73 vCPU-minutes."]}}